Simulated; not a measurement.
{"formula": "CoSnSb", "space_group": "Pmn2_1", "property": "plasma frequency and Fermi velocity", "method": {"name": "r²SCAN", "program": "The DFT code and BoltzTraP2 26.3.1", "known_error": "In our tests on 28 metals, its plasma frequencies missed the measured ones by 13% in the median and were mostly too high, most of all in the magnets Fe and FeSn, at 1.7 and 2.6 times the measured."}, "notes": ["BoltzTraP2 interpolated the bands from 1695 irreducible k-points. The sums over the Fermi surface are at 300 K, without spin–orbit coupling. The plasma frequency is Drude's, unscreened. All electrons are taken to have one mean free path λ, which isn't calculated. Correlations that make electrons heavier are left out.", "These are the figures of the magnetic order that is given, and can change much with that order.", "The remaining notes are on the crystal's structure and ground state.", "r²SCAN puts the magnetic metals Cr, Fe and Co too low in energy beside many of their compounds, so one that has been made can seem unstable, most of all where that element is among its competing phases. r²SCAN puts grey tin, the reference for Sn, about 0.1 eV per atom too far below white tin, the metal (against the real difference in Mehl et al., arXiv:2010.07168). So a metal's formation energy can be about 0.1 eV too high for each Sn atom, as our fit to measured intermetallics also finds, with a wide scatter. That changes its energy above the hull only where elemental Sn is a competing phase.", "r²SCAN can give a metal moments that are too large, or that the real one lacks, and can choose the wrong order."], "structure": {"cell": {"a": 3.181, "b": 5.94, "c": 6.396}, "sites": [["Co", "2a", 0, 0.2374, 0], ["Sn", "2a", 0, 0.4516, 0.3553], ["Sb", "2a", 0, 0.0572, 0.6381]], "relaxed_in": "r²SCAN", "starting_structure": "a calculated one from the Alexandria database"}, "values": {"plasma_frequency_eV": 3.28, "rms_fermi_velocity_1e5_m_per_s": 4.39, "resistivity_times_mean_free_path_1e-16_ohm_m2": 21.3, "lowest_plasma_frequency_eV": 2.88, "highest_plasma_frequency_eV": 3.97, "resistivity_times_mean_free_path_along_best_axis_1e-16_ohm_m2": 15.5, "resistivity_times_mean_free_path_along_worst_axis_1e-16_ohm_m2": 26.7}, "ground_state": {"method": "r²SCAN", "program": "dft", "energy_above_hull_meV_per_atom": 100, "magnetic_order": "antiferromagnetic"}, "notes_on_the_results": {"notes": ["The plasma frequency is 3.97 eV along c, 2.88 along a and 2.88 along b, with a root mean square of 3.28. On their own k-mesh, these sums have 0.43 states per eV and atom at the Fermi level.", "The resistivity times λ is 15.5 × 10⁻¹⁶ Ω m² along c, 26.0 along b and 26.7 along a, with a harmonic mean of 21.3."]}, "run_times": {"this_property": ["r²SCAN single point with band energies, 9 runs (12 atoms, 360 k-points, spin-polarised): from 66 s (bands at 320 k-points) to 8.6 min (bands at 565 k-points) on 16 vCPUs, summing to 27 min.", "BoltzTraP2, band interpolation and Boltzmann transport, 4 runs (12 atoms, 12 bands): from 5 s (90 irreducible k-points) to 16 s (1,695 irreducible k-points) on 4 vCPUs (AMD EPYC), summing to 33 s.", "Together these used 7.1 vCPU-hours."]}}